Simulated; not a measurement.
{"formula": "Sr2B5O9(OH)·H2O", "space_group": "P1", "property": "surface energy and band edges", "of": {"face": "(0 0 1)", "terminations": ["O, with SrO at 0.60 Å beneath it as cut", "BO, with O at 0.10 Å beneath it as cut"]}, "method": {"name": "r²SCAN on a slab", "program": "dft"}, "notes": ["The cut breaks 10.8 Sr–O (2.52 to 2.96 Å) and 2.7 B–O (1.47 Å) bonds per nm², for the two new faces together.", "The slab's two sides differ, so its energy and stress are their means, and any pair of numbers is in the order of the terminations.", "The slab is bare and stoichiometric. A learned potential (PET-OMat) chose its cut.", "The remaining notes are on the crystal's structure and ground state.", "The gap in r²SCAN is typically 20 to 30% too narrow, by our tests."], "caution": "Some of these results are doubtful; see the notes after them.", "structure": {"cell": {"a": 6.495, "b": 6.512, "c": 11.329, "alpha": 88.33, "beta": 86.12, "gamma": 61.37}, "sites": [["Sr", "1a", 0, 0, 0], ["Sr", "1a", 0.0033, 0.813, 0.4759], ["Sr", "1a", 0.4132, 0.9532, 0.6879], ["Sr", "1a", 0.4126, 0.4544, 0.1946], ["H", "1a", 0.925, 0.6468, 0.7259], ["H", "1a", 0.9633, 0.2597, 0.2273], ["H", "1a", 0.8685, 0.2076, 0.7617], ["H", "1a", 0.8976, 0.7481, 0.2353], ["H", "1a", 0.9232, 0.9395, 0.7349], ["H", "1a", 0.9198, 1.0316, 0.233], ["B", "1a", 0.3119, 0.3432, 0.9563], ["B", "1a", 0.353, 0.1617, 0.4163], ["B", "1a", 0.4028, 0.4138, 0.7477], ["B", "1a", 0.4158, 0.9181, 0.2393], ["B", "1a", 0.4949, 0.6029, 0.9089], ["B", "1a", 0.493, 0.4109, 0.5218], ["B", "1a", 0.5301, 0.9153, 0.0144], ["B", "1a", 0.5754, 0.7247, 0.4329], ["B", "1a", 0.8715, 0.5236, 0.9949], ["B", "1a", 0.9055, 0.3313, 0.4746], ["O", "1a", 0.0163, 0.7919, 0.2487], ["O", "1a", 0.0963, 0.3571, 0.0148], ["O", "1a", 0.1381, 0.1691, 0.4789], ["O", "1a", 0.3097, 0.3139, 0.8276], ["O", "1a", 0.3185, 0.5623, 0.9772], ["O", "1a", 0.3363, 0.1367, 0.2852], ["O", "1a", 0.3727, 0.372, 0.4266], ["O", "1a", 0.3987, 0.3584, 0.6333], ["O", "1a", 0.4004, 0.881, 0.1228], ["O", "1a", 0.4413, 0.8475, 0.9156], ["O", "1a", 0.441, 0.6571, 0.5192], ["O", "1a", 0.497, 0.5499, 0.7811], ["O", "1a", 0.5033, 0.7252, 0.3109], ["O", "1a", 0.5109, 0.1457, 0.0079], ["O", "1a", 0.5511, 0.9525, 0.4603], ["O", "1a", 0.7306, 0.4449, 0.9512], ["O", "1a", 0.7499, 0.2541, 0.5118], ["O", "1a", 0.7867, 0.7529, 0.0234], ["O", "1a", 0.8305, 0.5535, 0.4344], ["O", "1a", 0.8507, 0.2111, 0.2076], ["O", "1a", 0.8512, 0.7934, 0.6846], ["O", "1a", 0.9887, 0.0471, 0.7706]], "relaxed_in": "r²SCAN", "starting_structure": "a measured one from the Crystallography Open Database", "slab": {"atoms": 84, "thickness_A": 22.6, "surface_cell": {"a": 6.51, "b": 6.5, "gamma": 118.6}}}, "values": {"mean_surface_energy_J_per_m2": null, "ionisation_energy_eV": null, "electron_affinity_eV": null}, "ground_state": {"method": "r²SCAN", "program": "dft", "energy_above_hull_meV_per_atom": 0, "magnetic_order": "none"}, "notes_on_the_results": {"notes": ["As cut, the slab has an electric field inside, from a polar cut or from charge that passes between its sides, and it wasn't relaxed. Another termination of this face needn't have one. Such a field tilts a slab's levels, and makes its energy depend on its thickness. So its figures are unreliable, and none is given as a value."], "on_the_method": {"known_error": "None applies, since it gives no value."}}, "run_times": {"this_property": ["The learned potential PET-OMat, first guess at the structure, which DFT may not use (42 atoms): 25 s on 4 vCPUs (AMD EPYC).", "The learned potential PET-OMat, screening and relaxations of candidate slabs, 7 runs: from 3.5 min (at most 128 atoms, 1 face) to 22 min (at most 128 atoms, 13 faces) on 16 vCPUs (AMD EPYC), summing to 59 min.", "r²SCAN single point, 30 runs: from 15 s (42 atoms, 40 k-points) to 13 min (210 atoms, 45 k-points, cell with vacuum) on 16 vCPUs, summing to 90 min.", "r²SCAN single point with band energies, 2 runs (42 atoms, bands at 1 k-point): 11 s (24 k-points) and 11 s (18 k-points) on 16 vCPUs (AMD EPYC).", "HSE06 single point with band energies (42 atoms, 18 k-points, bands at 2 k-points): 41 s on 16 vCPUs (Intel Xeon).", "Together these used 40 vCPU-hours.", "These runs were for 10 cuts of its faces together."]}}